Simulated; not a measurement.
{"formula": "Na2AgPdF6", "space_group": "P1", "property": "refractive index and optical absorption", "method": {"name": "r²SCAN by independent particles, moved to HSE06's gap, without excitons, local fields, phonons or spin–orbit coupling", "program": "dft", "known_error": "We have no test on magnets, and in our tests on 54 other crystals with direct gaps over 1.2 eV, it missed the refractive index measured below the gap by 3% on average."}, "notes": ["The onsets share the error of HSE06's gap. In our one test on a magnet of a 4d or 5d metal HSE06's gap was about 2 eV wider than the measured one, and in 44 magnetic insulators of 3d metals it missed by 0.7 eV on average.", "Coordinates of k are in the reciprocal axes of the conventional cell.", "The remaining notes are on the crystal's structure and ground state.", "r²SCAN can choose the wrong magnetic order, or give one to a crystal that really has none."], "caution": "Some of these results are doubtful; see the notes after them.", "structure": {"cell": {"a": 5.642, "b": 5.665, "c": 5.987, "alpha": 62.95, "beta": 62.41, "gamma": 60.94}, "sites": [["Na", "1a", 0, 0, 0], ["Na", "1a", 0.4871, 0.4808, 0.5293], ["Ag", "1a", 0.2014, 0.1961, 0.3903], ["Pd", "1a", 0.6925, 0.6884, 0.9162], ["F", "1a", 0.047, 0.7842, 0.7039], ["F", "1a", 0.3384, 0.6003, 0.1524], ["F", "1a", 0.4184, 0.0676, 0.6928], ["F", "1a", 0.6044, 0.8913, 0.157], ["F", "1a", 0.7914, 0.4498, 0.7015], ["F", "1a", 0.8886, 0.3093, 0.1945]], "relaxed_in": "r²SCAN", "starting_structure": "a calculated one from the Alexandria database"}, "values": {"refractive_index_at_long_wavelengths": 1.96, "electronic_permittivity": 3.84, "refractive_index_at_589_nm": 2.51, "refractive_index_at_589_nm_by_polarisation": {"at 16° from b": 2.48, "at 47° from a": 2.32, "at 39° from c": 2.75}, "birefringence_at_long_wavelengths": 0.249, "birefringence_at_589_nm": 0.428, "abbe_number": null, "onset_of_direct_absorption_at_1_per_μm_eV": 1.89, "onset_above_band_gap_eV": 0.27, "onset_of_direct_absorption_at_10_per_μm_eV": 1.97, "direct_absorption_at_589_nm_per_μm": 16, "efficiency_of_an_ideal_solar_cell_0.5_μm_thick_by_direct_absorption_percent": 20.8}, "ground_state": {"method": "r²SCAN", "program": "dft", "energy_above_hull_meV_per_atom": 27, "magnetic_order": "ferromagnetic"}, "notes_on_the_results": {"notes": ["Every transition is moved up by 1.32 eV, which makes the least direct gap 1.89 eV, as in HSE06. The band gap in HSE06 is 1.63 eV, and without phonons nothing is absorbed between the two.", "The transition across r²SCAN's least direct gap, at a point near k = (0.21, 0, −0.18), is weak: its Kane energy 2|p|²/m is 0.17 eV, as a mean over polarisations. No transition at that point up to 3.0 eV higher has a mean Kane energy of 1 eV. But absorption is strong just above that gap, so the transition across the least direct gap doesn't describe the edge.", "Some polarisation reaches 1 per μm at 1.89 eV, and at 2.03 eV all of them do, a spread of 0.14 eV. The first polarisation lies along b and the last at 42° from a, 89° apart.", "Up to 9 eV, the mean ε₂, smoothed by 0.1 eV, has peaks of 4.5 at 2.2 eV, 6.1 at 3.0 eV, 1.8 at 6.2 eV and 2.4 at 7.1 eV.", "Light of 589 nm lies above the direct gap, so the index there is the real part of a complex one, which we haven't tested and which can change fast with the wavelength. The mean index doesn't rise from 656 nm to 486, where it is 2.73 and 1.93, so it has no Abbe number.", "Sunlight (AM1.5G) offers 24.7 mA/cm² above the band gap of 1.63 eV, of which a film 500 nm thick on a mirror, with no reflection at its front, absorbs 17.1 by direct transitions. With only the radiative loss of a perfect absorber with that gap, a film's efficiency would be 20.8%. That is as uncertain as the absorption near the edge.", "The shift exceeds the gap that it corrects, so the strength of the absorption near the edge is uncertain. Where that absorption is strong, the index is uncertain too, even at long wavelengths. In a magnet one shift for all transitions is crude, and those within an ion's own shell, which colour many such crystals, are missing.", "The remaining notes are on the crystal's structure and ground state.", "Without a U, the gap in r²SCAN of a compound with moments on an open d shell can be several times too narrow."]}, "run_times": {"this_property": ["HSE06 single point with band energies (10 atoms, 60 k-points, bands at 9 k-points, spin-polarised): 43 s on 16 vCPUs (Intel Xeon).", "r²SCAN single point with independent-particle optics (10 atoms, 336 k-points, 85 bands, k·p interpolation between the k-points, spin-polarised): 2.4 min on 16 vCPUs (Intel Xeon).", "r²SCAN single point with independent-particle optics (10 atoms, 336 k-points, 1 k-point for the optics, 19 empty bands, spin-polarised): 90 s on 16 vCPUs (Intel Xeon).", "Together these used 74 vCPU-minutes."]}}